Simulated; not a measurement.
{"formula": "Ba2Mg(PO4)2", "space_group": "P2_1/c", "property": "elastic stiffness", "method": {"name": "r²SCAN, from the stresses under small strains with the atoms relaxed, at 0 K", "program": "dft", "known_error": "In our tests of r²SCAN on semiconductors and insulators without moments, the bulk modulus was typically 6% from the measured one (167 crystals), and the shear modulus 4%, mostly too high (57)."}, "notes": ["The remaining notes are on the crystal's structure and ground state.", "The gap in r²SCAN is typically 20 to 30% too narrow, by our tests."], "caution": "Some of these results are doubtful; see the notes after them.", "structure": {"cell": {"a": 5.317, "b": 8.841, "c": 17.005, "beta": 107.69}, "sites": [["Ba", "4e", 0.0266, 0.1573, 0.2714], ["Ba", "4e", 0.1808, 0.7045, 0.9801], ["Mg", "4e", 0.4075, 0.0138, 0.134], ["P", "4e", 0.1874, 0.087, 0.9222], ["P", "4e", 0.418, 0.1098, 0.6665], ["O", "4e", 0.0997, 0.6369, 0.623], ["O", "4e", 0.2324, 0.0824, 0.0148], ["O", "4e", 0.24, 0.0264, 0.5899], ["O", "4e", 0.2349, 0.5674, 0.3862], ["O", "4e", 0.2921, 0.6103, 0.8341], ["O", "4e", 0.3134, 0.2262, 0.1666], ["O", "4e", 0.3825, 0.1967, 0.9007], ["O", "4e", 0.3971, 0.0295, 0.7451]], "relaxed_in": "r²SCAN", "starting_structure": "a measured one from the Crystallography Open Database"}, "values": {"bulk_modulus_GPa": null, "shear_modulus_GPa": null, "young_modulus_GPa": null, "poisson_ratio": null, "elastically_stable": null, "elastic_constants_GPa": null, "density_g_per_cm3": 4.26}, "ground_state": {"method": "r²SCAN", "program": "dft", "energy_above_hull_meV_per_atom": 4, "magnetic_order": "none"}, "notes_on_the_results": {"notes": ["A strain of about 1% moves atoms by up to 0.17 Å, too far for the stresses to be taken as linear in it, so there are no reliable elastic constants. The crystal is very soft along that motion, or unstable. Atoms of the site O3, counting that element's sites in the structure's order, move furthest, one of them roughly along [2−2−1], under the strain ε₂ = −1%, ε₄ = +1.5% (x along a and y in the plane of a and b).", "A linear fit to the stresses all the same gives, in GPa, C₁₁ = 104, C₁₂ = 51.7, C₁₃ = 45.7, C₂₂ = 104, C₂₃ = 72.6, C₃₃ = 145, C₄₄ = 44.2, C₅₅ = 40.2, C₆₆ = 24.3, C₁₅ = 5.0, C₂₅ = −0.2, C₃₅ = 8.2, C₄₆ = 6.4 (atoms relaxed under strains of about 1%, x along a and y in the plane of a and b). Hill's mean of those gives a bulk modulus of 75.4 GPa and a shear modulus of 32.1 GPa. These numbers may be far off, and don't count as results."]}, "run_times": {"this_property": ["r²SCAN relaxation in a fixed cell for the elastic constants, 8 runs (52 atoms, 24 k-points): from 43 s (5 steps) to 1.9 min (8 steps) on 16 vCPUs (AMD EPYC), summing to 9.6 min."]}}